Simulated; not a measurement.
{"subject": "2H-MoS₂ with Si on 2.08% of the S sites (7.7×10²⁰ cm⁻³)", "series": ["Dopants on 2.08% of the S sites of 2H-MoS₂ (7.7×10²⁰ cm⁻³)", "Si on S in 2H-MoS₂"], "host": {"name": "2H-MoS₂", "space_group": "P6_3/mmc", "conventional_vectors_ang": {"a": [3.173, 0.0, 0.0], "b": [-1.587, 2.748, 0.0], "c": [0.0, 0.0, 12.436]}, "about": "Its lattice was relaxed beforehand in our DFT code, with r²SCAN+rVV10. It's the bulk layered crystal, and not a monolayer. Where the cell has several layers, only one holds a dopant.", "conduction_edge_at": "0.53 of the way from Γ to K", "valence_edge_at": "Γ"}, "cell": {"about": "One neutral dopant in a periodic cell with the undoped lattice, so the dopants form an ordered array, all of them substitutional, with no pairs, clusters or compensating defects. It doesn't show whether so much can be dissolved, or how much of it would be active in a real sample. In particular, one neutral dopant can't form a negative DX centre by taking another's electron.", "formula": "Mo24S47Si", "nearest_dopants_apart_ang": 11.0, "vectors_ang": [[0.0, 10.992, 0.0], [-9.52, 5.496, 0.0], [0.0, 0.0, 12.436]]}, "structure": {"method": "r²SCAN+rVV10 in VASP 6.6.1 (our patched build), on a k-mesh of 3×3×3, through Γ, with our own optimiser. PBEsol first relaxed 6 starts with no symmetry in a cell of 72 atoms: the dopant on its site, with its neighbours moved out or in, with a bond broken in either of two ways, and shaken. r²SCAN+rVV10 then relaxed the lowest few there, each with the symmetry that it nearly had, and the best once more with no symmetry and a bond stretched. A form with less symmetry is taken only if it's lower by about 0.03 eV. In r²SCAN+rVV10, a dopant whose valence differs from the replaced atom's began with a moment, and unless one is given lost it, or was lower without it. A hybrid's own relaxation, which wasn't run, might trap a carrier that this leaves free.", "site": "S site, beside 3 Mo", "point_group": "3m", "keeps_the_site's_symmetry": true, "dopant's_move_ang": 0.01, "bonds_ang": ["Mo 2.417", "Mo 2.417", "Mo 2.417"], "the_replaced_atom's_bonds_ang": ["Mo 2.405", "Mo 2.405", "Mo 2.405"], "atoms_near_the_dopant_ang": ["Si 0.000 0.000 0.000", "Mo 0.000 1.890 1.506", "Mo -1.637 -0.945 1.506", "Mo 1.637 -0.945 1.506", "S 0.000 0.000 3.009", "S -1.606 2.764 -0.044", "S 3.196 0.009 -0.044", "S 1.606 2.764 -0.044", "S -1.591 -2.772 -0.044", "S -3.196 0.009 -0.044", "S 1.591 -2.772 -0.044", "S 0.000 1.815 -3.078", "S -1.572 -0.907 -3.078", "S 1.572 -0.907 -3.078", "Mo 3.188 1.840 1.513", "Mo 0.000 -3.681 1.513", "Mo -3.188 1.840 1.513"]}, "lattice_strain": {"method": "r²SCAN+rVV10 in VASP 6.6.1 (our patched build): the doped cell's stress, less the undoped cell's and corrected for the plane waves' cutoff and the forces left on its atoms, over the host's stiffness. This is the strain that would free the cell, to first order, averaged over the dopant's orientations. It includes the free carriers' own effect. The bands below are at the undoped lattice, and the gap's further change is the undoped host's under this strain, in r²SCAN+rVV10.", "known_error": "Against measured lattices, for 17 dopants in Si, Ge, diamond, GaAs, GaSb and two oxides, the median error in the strain over the dopants' density was 0.25 Å³, or 9%, with every sign right, which passed our check. In those oxides, Nb's in SrTiO₃ was 1% too large, and Sn's in In₂O₃ 37% too small. It has no layered host.", "mean_linear_strain_percent": -0.159, "by_axis_percent": {"across c": 0.273, "along c": -1.023}, "linear_strain_over_the_dopants'_density_ang3": -2.07, "gap's_further_change_eV": -0.06}, "bands": {"method": "Each method is a self-consistent run in VASP 6.6.1 (our patched build) on the structure above, with a Gaussian smearing of 0.08 eV and no spin–orbit coupling. Our own script unfolds its orbitals by projecting them on the host's Bloch states. A doped cell's band edge is where most of the weight of the host's edge state has gone, so the dopant's own states may lie in the gap beyond it. Where the dopant splits degenerate states, an edge or valley is the mean of those that fold onto one k-point of the cell. Changes are from the same cell with no dopant, and an edge's own shift is against the mean potential at the cores of the host's atoms beyond the dopant's neighbours. A share on an atom is that of the weight within all the atoms' spheres. Carriers count as free where over half of their orbital (or 35%, if that gives a whole number of them) lies on the host's few states nearest the edge, or nearly all on its nearest dozen, and the edge itself holds some. Two filled orbitals that share one such state evenly count as one. The plane waves reach 330 eV, with the PAW files Mo_sv, S_GW and Si_GW. Levels are from the doped cell's valence edge, and their ranges are over the k-points that were run. The dopant's own are the states with over a quarter of their weight on it, within the energies that were looked at. For these levels, an edge that isn't well defined is taken as the undoped cell's, aligned by the potential at the cores, or, in a cell with no free carriers or partly filled band, as its lowest empty level, if that is higher.", "known_error": "Which of a dopant's carriers are bound, and its own levels, weren't checked against measurements, and one dopant in a cell can't be a mixture of charge states. Mo on 6.25% of In₂O₃'s In sites has no free electrons here in HSE06, though measured Mo-doped films have 2 to 5×10²⁰ cm⁻³. In our tests on F in ZnO and Al in Si, a cutoff of 620 eV with finer grids moved the meta-GGAs' change of gap, Fermi level and mass by at most 1%. For Al in 54 atoms of Si, a finer k-mesh moved HSE06's by 3%, 1% and under 1%. The array's shape matters. For 147 dopants in two shapes of cell, scaled to one concentration, r²SCAN's change of gap differed by a median of 0.012 eV (28% of it), and for one in ten by over 0.04 eV, or more than its own size.", "HSE06, a screened hybrid": {"k_mesh": "2×2×2, shifted off Γ", "spin": "It was run without spin.", "outcome": "It gives no free carriers.", "undoped_gap_eV": 1.489, "conduction_edge": {"shift_eV": 0.013, "weight_kept_percent": 96, "on_the_dopant_percent": 0.1}, "valence_edge": {"note": "It isn't well defined, since the dopant spreads its weight over levels that lie well apart.", "split_between": [{"shift_eV": -0.171, "weight_percent": 66}, {"shift_eV": 0.671, "weight_percent": 31}]}, "gap_between_the_cell's_filled_and_empty_bands_at_the_k_points_run_eV": 0.65, "next_valleys": [{"band": "conduction", "at": "K", "from_the_edge_when_undoped_eV": 0.001, "change_eV": 0.031}], "valence_band_at_the_level_that_one_hole_for_each_dopant_would_reach": {"slope_over_the_undoped_band's": 0.77, "at_each_pair_of_k_points": [0.77, 0.77], "with_only_the_seven_nearest_put_down_to_the_array": 0.71, "with_the_array's_own_slowing": 0.63, "weight_kept_percent": 71, "on_the_dopant_percent": 2.9, "mostly_in_its_shell": "p", "on_the_replaced_atom_when_undoped_percent": 0.7}, "impurity_bands_in_the_gap": [{"mean_eV": 0.52, "range_eV": [0.48, 0.67], "filled_percent": 0, "on_the_dopant_percent": 24, "on_its_neighbours_percent": 24, "can_hold_electrons": 2}], "energies_looked_at_eV": [-1.4, 2.6]}, "r²SCAN, a meta-GGA": {"k_mesh": "5×5×5, through Γ", "spin": "It was run without spin.", "outcome": "It gives no free carriers.", "undoped_gap_eV": 1.03, "conduction_edge": {"shift_eV": 0.014, "weight_kept_percent": 95, "on_the_dopant_percent": 0.1}, "valence_edge": {"note": "It isn't well defined, since the dopant spreads its weight over levels that lie well apart.", "split_between": [{"shift_eV": -0.203, "weight_percent": 52}, {"shift_eV": 0.368, "weight_percent": 46}]}, "gap_between_the_cell's_filled_and_empty_bands_at_the_k_points_run_eV": 0.323, "next_valleys": [{"band": "conduction", "at": "K", "from_the_edge_when_undoped_eV": 0.064, "change_eV": 0.026}], "valence_band_at_the_level_that_one_hole_for_each_dopant_would_reach": {"slope_over_the_undoped_band's": 0.73, "at_each_pair_of_k_points": [0.74, 0.73], "with_only_the_seven_nearest_put_down_to_the_array": 0.65, "with_the_array's_own_slowing": 0.57, "weight_kept_percent": 65, "on_the_dopant_percent": 3.9, "mostly_in_its_shell": "p", "on_the_replaced_atom_when_undoped_percent": 0.7}, "impurity_bands_in_the_gap": [{"mean_eV": 0.2, "range_eV": [0.12, 0.37], "filled_percent": 0, "on_the_dopant_percent": 21, "on_its_neighbours_percent": 23, "can_hold_electrons": 2}], "energies_looked_at_eV": [-1.5, 2.1]}, "TASK, a meta-GGA made for band gaps": {"k_mesh": "5×5×5, through Γ", "spin": "It was run without spin.", "outcome": "It gives no free carriers.", "undoped_gap_eV": 1.225, "conduction_edge": {"shift_eV": 0.004, "weight_kept_percent": 94, "on_the_dopant_percent": 0.1}, "valence_edge": {"note": "It isn't well defined, since the dopant spreads its weight over levels that lie well apart.", "split_between": [{"shift_eV": -0.197, "weight_percent": 55}, {"shift_eV": 0.432, "weight_percent": 42}]}, "gap_between_the_cell's_filled_and_empty_bands_at_the_k_points_run_eV": 0.384, "next_valleys": [{"band": "conduction", "at": "K", "from_the_edge_when_undoped_eV": -0.072, "change_eV": 0.038}], "valence_band_at_the_level_that_one_hole_for_each_dopant_would_reach": {"slope_over_the_undoped_band's": 0.75, "at_each_pair_of_k_points": [0.75, 0.74], "with_only_the_seven_nearest_put_down_to_the_array": 0.67, "with_the_array's_own_slowing": 0.58, "weight_kept_percent": 66, "on_the_dopant_percent": 3.6, "mostly_in_its_shell": "p", "on_the_replaced_atom_when_undoped_percent": 0.7}, "impurity_bands_in_the_gap": [{"mean_eV": 0.26, "range_eV": [0.19, 0.43], "filled_percent": 0, "on_the_dopant_percent": 22, "on_its_neighbours_percent": 23, "can_hold_electrons": 2}], "energies_looked_at_eV": [-1.5, 2.2], "notes": ["In this method the undoped conduction band has another state 0.07 eV further into the gap than the edge that is followed, and so a narrower gap than is given."]}, "LAK, a meta-GGA made for gaps and bonding": {"k_mesh": "5×5×5, through Γ", "spin": "It was run without spin.", "outcome": "It gives no free carriers.", "undoped_gap_eV": 1.08, "conduction_edge": {"shift_eV": 0.015, "weight_kept_percent": 95, "on_the_dopant_percent": 0.1}, "valence_edge": {"note": "It isn't well defined, since the dopant spreads its weight over levels that lie well apart.", "split_between": [{"shift_eV": -0.203, "weight_percent": 53}, {"shift_eV": 0.393, "weight_percent": 44}]}, "gap_between_the_cell's_filled_and_empty_bands_at_the_k_points_run_eV": 0.353, "next_valleys": [{"band": "conduction", "at": "K", "from_the_edge_when_undoped_eV": 0.039, "change_eV": 0.03}], "valence_band_at_the_level_that_one_hole_for_each_dopant_would_reach": {"slope_over_the_undoped_band's": 0.74, "at_each_pair_of_k_points": [0.75, 0.74], "with_only_the_seven_nearest_put_down_to_the_array": 0.67, "with_the_array's_own_slowing": 0.58, "weight_kept_percent": 67, "on_the_dopant_percent": 3.7, "mostly_in_its_shell": "p", "on_the_replaced_atom_when_undoped_percent": 0.6}, "impurity_bands_in_the_gap": [{"mean_eV": 0.22, "range_eV": [0.15, 0.39], "filled_percent": 0, "on_the_dopant_percent": 22, "on_its_neighbours_percent": 23, "can_hold_electrons": 2}], "energies_looked_at_eV": [-1.4, 2.1]}, "agreement": "The methods agree on the number of free carriers."}, "run_times": ["PBEsol relaxation of a doped cell in VASP, 6 runs (72 atoms): 997 to 1,670 s each on 8 vCPUs (AMD EPYC).", "r²SCAN+rVV10 relaxation of a doped cell in VASP, 2 runs (72 atoms): 1,969 to 2,503 s each on 32 vCPUs (AMD EPYC).", "r²SCAN bands of the doped cell in VASP (72 atoms): 1,538 s on 32 vCPUs (AMD EPYC).", "r²SCAN+rVV10 stress of the doped cell in VASP (72 atoms): 2,139 s on 32 vCPUs (AMD EPYC).", "r²SCAN+rVV10 stress of the undoped cell in VASP (72 atoms): 1,546 s on 32 vCPUs (AMD EPYC).", "r²SCAN bands of the undoped cell in VASP (72 atoms): 1,146 s on 32 vCPUs (Intel Xeon).", "TASK bands of the doped cell in VASP (72 atoms): 1,449 s on 32 vCPUs (AMD EPYC).", "TASK bands of the undoped cell in VASP (72 atoms): 1,119 s on 32 vCPUs (AMD EPYC).", "LAK bands of the doped cell in VASP (72 atoms): 1,816 s on 32 vCPUs (AMD EPYC).", "LAK bands of the undoped cell in VASP (72 atoms): 828 s on 32 vCPUs (AMD EPYC).", "HSE06 bands of the doped cell in VASP (72 atoms): 8,278 s on 32 vCPUs (AMD EPYC).", "HSE06 bands of the undoped cell in VASP (72 atoms): 6,983 s on 32 vCPUs (AMD EPYC)."]}